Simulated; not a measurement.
{"formula": "URuH5", "space_group": "Immm", "property": "Bader charges", "method": {"name": "r²SCAN, with Bader's analysis of the density", "program": "our DFT code", "known_error": "In our tests on over 100 crystals, our DFT code's and VASP's mean charges of an element differed by 0.01 e in the median, and by about 0.3 e at most, in perchlorates, where our DFT code's match a calculation with all the electrons."}, "notes": ["Sites are numbered by element in the order of the structure's list, and are given only where an element's atoms differ by 0.05 e or more.", "A Bader charge is not an oxidation state: in a salt it's usually smaller, and in an alloy it also counts how the atoms share the space.", "Our own script averages the atoms' charges, and gives any maximum of the density on a bond between two like atoms of a non-metal or metalloid to those atoms.", "Electrons between the atoms, as in an electride, count as an atom's unless the density has a maximum there.", "The values leave out spin–orbit coupling.", "The remaining notes are on the crystal's structure and ground state.", "A partly filled 5f shell has several states in r²SCAN, and a calculation can end in one that is up to 0.1 eV per atom above the lowest, with another gap and another ranking of the magnetic orders. In our tests, r²SCAN's volumes for metals with moments on uranium ran from 4% too small to 7% too large.", "DFT can miss strong correlation in the 5f bands of uranium, so the real states at the Fermi level may be quite different.", "r²SCAN can give a metal moments that are too large, or that the real one lacks, and can choose the wrong order."], "caution": "The crystal's structure or ground state is in some doubt; see the notes after the results.", "structure": {"cell": {"a": 3.811, "b": 4.73, "c": 6.759}, "sites": [["U", "2a", 0, 0, 0], ["Ru", "2c", 0.5, 0.5, 0], ["H", "2d", 0.5, 0, 0.5], ["H", "8l", 0, 0.263, 0.33]], "relaxed_in": "r²SCAN", "starting_structure": "a calculated one from the Alexandria database"}, "values": {"mean_charges_e": {"U": 1.98, "Ru": 0.07, "H": -0.41}, "charges_of_unlike_sites_e": {"H1": -0.37, "H2": -0.42}, "mean_basin_volumes_Å3": {"U": 18.6, "Ru": 15.9, "H": 5.3}}, "ground_state": {"method": "r²SCAN", "program": "our DFT code", "energy_above_hull_meV_per_atom": 0, "magnetic_order": "antiferromagnetic"}, "notes_on_the_results": {"notes": ["The remaining notes are on the crystal's structure and ground state.", "The ground state's moments on uranium are the spins alone, without the orbital moments that spin–orbit coupling brings. The real moments on uranium, and their order, may be quite different, and in many such metals they vanish."]}, "run_times": {"this_property": ["Our DFT code, r²SCAN single point with Bader charges (14 atoms, 768 k-points, spin-polarised): 30 s on 16 vCPUs (Intel Xeon)."]}}